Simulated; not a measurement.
{"formula": "UOI", "space_group": "C2/m", "property": "magnetic ground state among collinear orders", "method": {"name": "r²SCAN+rVV10", "program": "dft", "known_error": "On compounds of Ce, Yb and the actinides in our tests, it told rightly whether a magnet has a net moment or is an antiferromagnet in 29 of 41, and gave moments to 30 of 43 that have no magnetic order. Its competing phases and elements may have used any of our builds. Put on one zero, their energies agreed within 0.13 meV per atom in nine of ten, but about one magnetic run in fifty ended in another state."}, "notes": ["The moments are spins alone, and a site's is that within a sphere whose radius is about 0.4 of its atom's shortest bond.", "A label such as U1 counts that element's sites, in the structure's order.", "The values with spin–orbit coupling rest on a further run, with no atom moved and the spins started along c. All the others leave it out. A small change in an actinide's spin doesn't show that the coupling matters little.", "A partly filled 5f shell has several states in r²SCAN, and a calculation can end in one that is up to 0.1 eV per atom above the lowest, with another gap and another ranking of the magnetic orders.", "The moments on uranium are the spins alone, without the orbital moment, which opposes the spin and is usually as large or larger. The real moments on uranium, and their order, may be quite different, or they may vanish.", "r²SCAN puts the filled 5f levels of uranium too high and the empty ones too low, so the real gap may be much wider than r²SCAN's, as it was by 1.5 to 2 eV in our tests of three dioxides.", "With spin–orbit coupling a gap in r²SCAN+rVV10 is usually too narrow, so it needn't be nearer the real one than the gap without."], "caution": "Some of these results are doubtful; see the notes after them.", "structure": {"cell": {"a": 20.495, "b": 4.112, "c": 7.956, "beta": 95.11}, "sites": [["U", "4i", 0.1914, 0, 0.114], ["U", "4i", 0.1909, 0, 0.6116], ["O", "4i", 0.251, 0, 0.8774], ["O", "4i", 0.2556, 0, 0.3727], ["I", "4i", 0.0711, 0, 0.8335], ["I", "4i", 0.3989, 0, 0.6613]], "relaxed_in": "r²SCAN+rVV10", "starting_structure": "a calculated one from the Open Quantum Materials Database"}, "values": {"magnetic_order": "antiferromagnetic", "kind_of_order_is_decided_in_this_method": true, "net_moment_μB_per_formula_unit": 0.0, "site_moments_μB": {"U1": [2.28, -2.28], "U2": [2.28, -2.28], "O1": [0.05, -0.05]}, "with_spin_orbit": {"sizes_of_spin_moments_μB": {"U": 2.16}}, "without_it_on_the_same_k_points": {"sizes_of_spin_moments_μB": {"U": 2.28}}, "list_of_orders": [{"order": "the ground state's order (spins opposed in none of the U1–U2 pairs at 3.72 Å, all of the U2–U2 pairs at 3.74 Å, none of the U1–U1 pairs at 3.76 Å and all at 7.87 Å)", "energy_meV_per_magnetic_atom": -9.3}, {"order": "spins opposed in none of the U1–U2 pairs at 3.72 Å, all of the U2–U2 pairs at 3.74 Å, none of the U1–U1 pairs at 3.76 Å and none at 7.87 Å", "energy_meV_per_magnetic_atom": -9.2}, {"order": "spins opposed in none of the U1–U2 pairs at 3.72 Å, all of the U2–U2 pairs at 3.74 Å, all of the U1–U1 pairs at 3.76 Å and all at 7.87 Å", "energy_meV_per_magnetic_atom": -8.2}, {"order": "parallel spins", "energy_meV_per_magnetic_atom": 0}, {"order": "spins opposed in all of the U1–U2 pairs at 3.72 Å, none of the U2–U2 pairs at 3.74 Å, all of the U1–U1 pairs at 3.76 Å and all at 7.87 Å", "energy_meV_per_magnetic_atom": 5.4}]}, "ground_state": {"method": "r²SCAN+rVV10", "program": "dft", "energy_above_hull_meV_per_atom": 77}, "notes_on_the_results": {"notes": ["By their coarse meshes of k-points, the list's energies can be several meV off.", "The crystal lies 77 meV per atom above another structure of this formula, one built by analogy with a form of NpOI, in space group P4/nmm.", "Spins are parallel out to 3.73 Å, and opposed in all of the U2–U2 pairs at 3.74 Å and in none of the U1–U1 pairs at 3.75 Å.", "This is the lowest state found from 27 collinear starts. The list's distances and energies, per U, are from rougher runs with fewer k-points, on the structure relaxed from parallel spins. With the two compared states relaxed and with the full k-points, this state lies 9.2 meV per U below parallel spins. The list leaves out further states, from −8.2 up.", "The ground state's band edges weren't searched for again with spin–orbit coupling, so its gap with that may be too wide."]}}